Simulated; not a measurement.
{"formula": "HfS3", "space_group": "P2_1/m", "property": "point defect", "of": {"defect": "As on S's site", "site": ["S", "2e", 0.0302, 0.25, 0.8277]}, "method": {"name": "DD-RSH-CAM supercell at one k-point, with the atoms held where r²SCAN+rVV10 left them after a search in PBEsol, and corrected for its size", "program": "VASP 6.6.1, with our DFT code for the band gap and the permittivities, and pydefect 0.10.1 for the correction", "known_error": "Four deep acceptors' levels were 0.4 to 1.2 eV deeper than measured."}, "notes": ["Only the nearest neighbours are listed, so longer bonds may be left out.", "The remaining notes are on the crystal's structure and ground state.", "The gap in r²SCAN+rVV10 is typically 20 to 30% too narrow, by our tests."], "caution": "Some of these results are doubtful; see the notes after them.", "values": {"host_band_gap_eV": 2.25, "stable_charges": [3, 2, 1, 0, -1], "transition_levels": [{"charges": "+3/+2", "above_valence_band_eV": 0.46, "below_conduction_band_eV": 1.79}, {"charges": "+2/+1", "above_valence_band_eV": 0.63, "below_conduction_band_eV": 1.62}, {"charges": "+1/0", "above_valence_band_eV": 1.28, "below_conduction_band_eV": 0.97}, {"charges": "0/-1", "above_valence_band_eV": 1.45, "below_conduction_band_eV": 0.8}]}, "structure": {"cell": {"a": 5.104, "b": 3.596, "c": 8.987, "beta": 97.43}, "sites": [["Hf", "2e", 0.2149, 0.25, 0.3453], ["S", "2e", 0.0302, 0.25, 0.8277], ["S", "2e", 0.6233, 0.25, 0.8301], ["S", "2e", 0.7377, 0.25, 0.4466]], "relaxed_in": "r²SCAN+rVV10", "starting_structure": "a calculated one from the Materials Project"}, "ground_state": {"method": "r²SCAN+rVV10", "program": "our DFT code", "energy_above_hull_meV_per_atom": 0, "magnetic_order": "none"}, "notes_on_the_results": {"notes": ["Charges from +3 to −1 were calculated, in a supercell of 48 atoms whose images lie 9.7 Å apart. There, at one k-point, VASP relaxed 17 defect structures with PBEsol, and then, with r²SCAN+rVV10, the best at each charge that the defect held. A relaxation stops, often at its first step in the second functional, once it is predicted to gain under 4 meV more in the first or 8 meV in the second, and that gain is counted. One that runs out of steps may have up to 50 meV left. The size correction (after Kumagai and Oba) uses a static permittivity of 5.8 to 14.6 by axis. Of three sites it is on the one that is lowest at a charge of −1, by 0.02 and 0.83 eV in PBEsol. Its other charges were started only there, and on another site its levels may differ.", "VASP then ran DD-RSH-CAM on five of the defect's structures and on the perfect cell, with the atoms held. Those are the states that were stable in r²SCAN or might become so, and the hybrid hasn't tested any other charge. The valence-band top is the perfect cell's highest level, moved by r²SCAN's step from its k-point to the true top, and the gap of 2.3 eV is DD-RSH-CAM's by our DFT code. These values leave out spin–orbit coupling, which hardly changes the ground state's gap. DD-RSH-CAM's share of exact exchange falls from 100% at short range to 15% at long range, which is the inverse of the crystal's electronic permittivity, and is half way between at 0.4 Å. Where a band edge is made of d levels whose shell isn't full, DD-RSH-CAM's gap can be far too wide: by 1 to 3 eV in the monoxides from MnO to NiO (Liu et al., 2020, J. Phys.: Condens. Matter 32, 015502). In our tests it is 0.7 eV too wide in TiO₂, whose shell is empty, and in LiCoO₂, whose cobalt has no moment, it is 6.5 eV where HSE06 gives 4.2.", "As the Fermi level rises through the gap, the defect's charge goes from +3 to +2, then +1, then 0, then −1. (+3/+2) lies 0.46 eV above the valence-band top and 1.79 eV below the conduction-band bottom. (+2/+1) lies 0.63 eV above the valence-band top and 1.62 eV below the conduction-band bottom. (+1/0) lies 1.28 eV above the valence-band top and 0.97 eV below the conduction-band bottom. (0/−1) lies 1.45 eV above the valence-band top and 0.80 eV below the conduction-band bottom.", "Counting from the valence-band top, the study from r²SCAN+rVV10's energies, in HSE06's gap of 2.0 eV, has (+3/+2) at 0.21 eV; (+2/+1) at 0.47 eV; (+1/0) at 1.03 eV; (0/−1) at 1.32 eV. That puts (+3/+2) 1.76 eV, (+2/+1) 1.50 eV, (+1/0) 0.94 eV and (0/−1) 0.65 eV below HSE06's conduction-band bottom.", "At a charge of −1, it has 1 S at 2.26 Å and 2 Hf at 2.64 Å, where S had 1 S at 2.08 Å and 2 Hf at 2.59 Å. At a charge of 0, with one unpaired electron and 51% of the atoms' spin on one As, it has 1 S at 2.21 Å, where S had 1 S at 2.08 Å. At a charge of +1, it has 2 S at 2.22 to 2.38 Å, where S had 1 S at 2.08 Å, and lies 0.8 Å off the site. At a charge of +2, with one unpaired electron and 54% of the atoms' spin on one As, it has 2 S at 2.19 to 2.30 Å, where S had 1 S at 2.08 Å, and lies 0.9 Å off the site. At a charge of +3, it has 3 S at 2.22 to 2.40 Å, where S had 1 S at 2.08 Å, and lies 1.2 Å off the site.", "The charges +2 and 0 are stable by 0.08 eV at most, which is within this method's error, so they may not all be stable."]}, "run_times": {"this_property": ["Our DFT code, r²SCAN DFPT permittivity and Born charges with their ground state (8 atoms, 96 k-points, 640-point k-mesh for the field's response in a reduced basis): 5.2 min on 16 vCPUs (AMD EPYC).", "Our DFT code, RPA@r²SCAN dielectric matrix at one q-point with its ground state (8 atoms, 4 k-points, 682 empty bands, 150 eV screening cutoff): 16 s on 16 vCPUs (AMD EPYC).", "Our DFT code, DD-RSH-CAM single point (8 atoms, 96 k-points): 88 s on 16 vCPUs (AMD EPYC).", "Our DFT code, DD-RSH-CAM's screened stand-in single point with band energies (8 atoms, 96 k-points, bands at 4 k-points): 2.1 min on 16 vCPUs (AMD EPYC).", "Our DFT code, r²SCAN single point, 2 runs (8 atoms): 3 s (60 k-points) and 7 s (252 k-points) on 4 vCPUs (AMD EPYC).", "Our DFT code, r²SCAN single point with band energies, 4 runs (8 atoms): from 4 s (60 k-points, bands at 11 k-points) to 10 s (120 k-points, bands at 4 k-points) on 4 vCPUs, summing to 27 s.", "Our DFT code, HSE06 single point with band energies (8 atoms, 96 k-points, bands at 4 k-points): 96 s on 16 vCPUs (Intel Xeon).", "Our DFT code, r²SCAN DFPT Γ-point phonons, permittivity and Born charges with their ground state (8 atoms, 96 k-points, 640-point k-mesh for the field's response in a reduced basis): 3.9 min on 16 vCPUs (AMD EPYC).", "pydefect, finite-size charge corrections, 22 runs: 2 to 3 s each on 4 vCPUs (Intel Xeon), summing to 45 s.", "Its runs, timed or not, include those on the perfect crystal, and the semilocal search for the defect's structures."]}}